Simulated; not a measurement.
{"formula": "NbPtGa", "space_group": "F-43m", "property": "spin–orbit splittings at the band edges", "method": {"name": "r²SCAN with spin–orbit coupling", "program": "dft", "known_error": "In our tests on 11 semiconductors with no atom heavier than tellurium, r²SCAN's split-off energies were typically 5% under the measured ones (in Carrier and Wei, arXiv:cond-mat/0403409), while its gaps are usually too narrow, and its spin splittings have had only one test against measurement (Sakano et al., arXiv:1205.3005)."}, "notes": ["The bands, and so the gap, were made self-consistent with spin–orbit coupling, with no atom moved.", "The remaining notes are on the crystal's structure and ground state.", "In an intermetallic compound, boride, carbide or silicide of a transition metal, the gap in r²SCAN can be too wide as well as too narrow.", "With spin–orbit coupling a gap in r²SCAN is usually too narrow, so it needn't be nearer the real one than the gap without."], "values": {"r²SCAN_gap_without_the_coupling_eV": 0.72, "r²SCAN_gap_with_the_coupling_eV": 0.59, "valence_top_at": "X", "conduction_bottom_at": "X", "valence_spin_splitting_meV": 0, "valence_spin_splitting_coefficient_α_eV_Å": 0.09, "conduction_spin_splitting_meV": 0, "conduction_spin_splitting_coefficient_α_eV_Å": 0.19}, "structure": {"cell": {"a": 6.027}, "sites": [["Nb", "4a", 0, 0, 0], ["Pt", "4c", 0.25, 0.25, 0.25], ["Ga", "4b", 0.5, 0.5, 0.5]], "relaxed_in": "r²SCAN", "starting_structure": "a calculated one from the Alexandria database"}, "ground_state": {"method": "r²SCAN", "program": "dft", "energy_above_hull_meV_per_atom": 0, "magnetic_order": "none"}, "notes_on_the_results": {"notes": ["Without the coupling, neither edge is a threefold level that lies clear of the other bands, so no split-off energy is given.", "Spins at the valence edge: the band's two branches lie within 1 meV of each other. Near X they part by 2αk, with a linear coefficient α of 0.09 eV Å across [1 0 0] and next to nothing along it. The two branches carry next to no spin.", "Spins at the conduction edge: the band's two branches lie within 1 meV of each other. Near X they part by 2αk, with a linear coefficient α of 0.19 eV Å across [1 0 0] and next to nothing along it. The spins turn the opposite way to k as k goes round the point, in Dresselhaus's pattern. Their component along any one axis makes up at most 50% of their squared length, with each direction of k weighted by its splitting squared. By the same measure, Rashba's pattern makes up 0%. The points that are equivalent to it, or nearly, have other axes, and over them all the share is 33%."]}, "run_times": {"this_property": ["r²SCAN+SOC single point with band energies (3 atoms, 7×7×7 k-mesh, with a search for the band edges over many further k-points): 10 s on 4 vCPUs (AMD EPYC)."]}}